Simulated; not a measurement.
{"formula": "Ni2Pd4P3", "space_group": "Amm2", "property": "electric field gradients and quadrupole couplings", "method": {"name": "r²SCAN", "program": "our DFT code", "known_error": "In our tests on 74 crystals, 83 quadrupole couplings of various elements lay typically 10% from the measured ones, and within 25% four times in five, though small ones can be far off."}, "notes": ["The gradients are for atoms at rest. Vzz is the tensor's principal value of largest size. A coupling is the size of eQVzz/h, for the isotope's tabulated quadrupole moment Q (Stone, IAEA, INDC(NDS)-0833, 2021). A site's number counts its element's sites in the structure's order.", "The gradient at Ni is less sure than the known error says. In our repeats of gradients over 0.3 × 10²¹ V/m² that passed our other checks, our DFT code's and VASP's sizes differed by over a quarter at 17 of 48 sites of Ni and 12 of 44 of Ir, against 4% of all others."], "caution": "Some of these results are doubtful; see the notes after them.", "structure": {"cell": {"a": 3.661, "b": 10.16, "c": 6.4}, "sites": [["Ni", "4d", 0, 0.1297, 0], ["Pd", "2a", 0, 0, 0.3936], ["Pd", "2b", 0.5, 0, 0.7368], ["Pd", "4e", 0.5, 0.2062, 0.3057], ["P", "2b", 0.5, 0, 0.1085], ["P", "4d", 0, 0.1702, 0.6471]], "relaxed_in": "r²SCAN", "starting_structure": "a calculated one, made by putting other elements into a structure from the Materials Project or the Crystallography Open Database and relaxing it with the learned potential PET-OMat"}, "values": {"sites": {"Ni": {"Vzz_1e21_V_per_m2": -1.22, "asymmetry": 0.19, "Vzz_axis": "at 22° to its shortest bond (to P)", "isotope": "61Ni", "quadrupole_coupling_size_MHz": 4.78, "highest_NQR_line_MHz": 2.41}, "Pd1": {"Vzz_1e21_V_per_m2": null}, "Pd2": {"Vzz_1e21_V_per_m2": null}, "Pd3": {"Vzz_1e21_V_per_m2": null}, "P1": {"Vzz_1e21_V_per_m2": -2.1, "asymmetry": 0.39}, "P2": {"Vzz_1e21_V_per_m2": 2.86, "asymmetry": 0.48}}}, "ground_state": {"method": "r²SCAN", "program": "our DFT code", "energy_above_hull_meV_per_atom": 55, "magnetic_order": "none"}, "notes_on_the_results": {"notes": ["In 10²¹ V/m², Vzz comes out as +1.04 (asymmetry 0.51) at Pd1, +1.21 (asymmetry 0.37) at Pd2 and −0.91 (asymmetry 0.45) at Pd3. That isn't given as a value, since it's what is left of large parts that cancel, on which our codes have disagreed.", "By Löwdin's projections, Ni's d orbitals hold 8.90 electrons, and dxy + dx²−y² − (dxz + dyz)/2 − dz² is +0.01, with z along the axis of Vzz. These counts move charge from anions to cations, so they compare only between sites with like neighbours, and to about 0.03 electron. A positive imbalance makes Vzz more positive, but uneven p orbitals, which aren't counted, often outweigh it.", "At P1 and P2, a coarser mesh of k-points may change the gradient by up to a quarter, or by 0.04 × 10²¹ V/m² where it is small."]}, "run_times": {"this_property": ["Our DFT code, r²SCAN single point with electric field gradients, 2 runs (9 atoms): 26 s (1,664 k-points) and 48 s (3,400 k-points) on 16 vCPUs (AMD EPYC).", "Our DFT code, r²SCAN single point (9 atoms, 792 k-points): 92 s on 4 vCPUs (AMD EPYC).", "Together these used 26 vCPU-minutes."]}}